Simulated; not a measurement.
{"formula": "Cs2HgSn3Se8", "space_group": "P2_12_12_1", "property": "relaxed structure and ground state", "method": {"name": "rVV10", "program": "VASP 6.6.1", "in_general": "The crystal is relaxed with density functional theory in VASP, a plane-wave PAW code, using rVV10, a nonlocal van der Waals functional, with spin. DFT starts from a learned potential's guess (PET-MAD or PET-OMat) where that lies near the starting structure, and from the starting structure too where the guess goes far. A few collinear magnetic orders are tried wherever a moment survives, and the relaxation keeps the starting symmetry unless such an order lowers it. All this is at 0 K, for perfectly ordered crystals, without zero-point energy, spin–orbit coupling or a Hubbard U. VASP gives the energies, forces and stresses, and our own optimiser moves the atoms and the cell, with the stress corrected for the finite cutoff."}, "values": {"volume_Å3_per_atom": 34.16, "density_g_per_cm3": 5.05, "formation_energy_eV_per_atom": -0.577, "band_gap_eV": 0.67, "least_direct_gap_eV": 0.67, "magnetic_order": "none"}, "structure": {"cell": {"a": 8.051, "b": 12.648, "c": 18.785}, "sites": [["Cs", "4a", 0.2383, 0.1828, 0.159], ["Cs", "4a", 0.2484, 0.1161, 0.5473], ["Hg", "4a", 0.0156, 0.9965, 0.3451], ["Sn", "4a", 0.0081, 0.4786, 0.6538], ["Sn", "4a", 0.2323, 0.4185, 0.9832], ["Sn", "4a", 0.2421, 0.4365, 0.3255], ["Se", "4a", 0.0098, 0.1222, 0.9491], ["Se", "4a", 0.02, 0.1128, 0.7377], ["Se", "4a", 0.0298, 0.869, 0.2265], ["Se", "4a", 0.0398, 0.8612, 0.4585], ["Se", "4a", 0.2358, 0.6395, 0.1618], ["Se", "4a", 0.2321, 0.6243, 0.9594], ["Se", "4a", 0.2405, 0.8537, 0.8515], ["Se", "4a", 0.2453, 0.6426, 0.35]], "relaxed_in": "rVV10", "starting_structure": "a measured one from the Crystallography Open Database", "before_relaxation": {"space_group": "P2_12_12_1", "cell": {"a": 7.92, "b": 12.666, "c": 18.538}, "sites": [["Cs", "4a", 0.2402, 0.1832, 0.1584], ["Cs", "4a", 0.2488, 0.1242, 0.5498], ["Hg", "4a", 0.0189, 0.9973, 0.3472], ["Sn", "4a", 0.01, 0.4798, 0.6531], ["Sn", "4a", 0.2326, 0.4255, 0.9847], ["Sn", "4a", 0.2382, 0.4464, 0.3223], ["Se", "4a", 0.0059, 0.1164, 0.9496], ["Se", "4a", 0.0127, 0.1059, 0.7381], ["Se", "4a", 0.027, 0.8781, 0.2291], ["Se", "4a", 0.0354, 0.8682, 0.4592], ["Se", "4a", 0.2345, 0.6315, 0.1593], ["Se", "4a", 0.2362, 0.6218, 0.9526], ["Se", "4a", 0.2376, 0.8602, 0.8518], ["Se", "4a", 0.2431, 0.6429, 0.3557]]}}, "measured": ["Measured at an unlisted temperature: a = 7.920 Å, b = 12.666 Å and c = 18.538 Å (Morris et al., Chemistry of Materials, 2013; COD 4001815). The relaxed volume is 2.9% larger. In the measured cell, the relaxed fractional coordinates put every atom within 0.15 Å of its measured place."], "notes_on_the_results": {"notes": ["Relaxed Cs₂HgSn₃Se₈: space group P2_12_12_1, 56 atoms in the primitive cell, 34.16 Å³ per atom, 5.05 g/cm³", "Neighbours: Cs1 has 11 Se at 3.65 to 4.49 Å, 1 Cs at 4.32 Å, 4 Sn at 4.45 to 4.75 Å and 2 Hg at 4.46 and 4.58 Å [1 more Se at 5.12 Å]. Cs2 has 9 Se at 3.68 to 4.19 Å. Hg has 4 Se at 2.72 to 2.75 Å [HgSe₄ tetrahedron, angles 94 to 120°]. Sn1, Sn2 and Sn3 have 4 Se at 2.54 to 2.66 Å [SnSe₄ tetrahedron, angles 97 to 119°]. Se1, Se2 and Se6 have 2 Sn at 2.61 to 2.66 Å (83 to 100° apart) and 3 Cs at 3.68 to 4.47 Å. Se3 has 1 Sn at 2.54 Å, 1 Hg at 2.75 Å (Sn–Se–Hg 95°) and 3 Cs (1 at 3.81, 1 at 3.85 and 1 at 4.49 Å). Se4 has 1 Sn at 2.55 Å, 1 Hg at 2.74 Å (Sn–Se–Hg 95°) and 3 Cs (1 at 3.87, 1 at 4.00 and 1 at 4.20 Å). Se5 has 1 Sn at 2.55 Å, 1 Hg at 2.72 Å (Sn–Se–Hg 102°) and 1 Cs at 3.77 Å. Se7 has 1 Sn at 2.55 Å, 1 Hg at 2.73 Å (Sn–Se–Hg 98°) and 2 Cs at 3.65 and 3.70 Å. Se8 has 2 Sn at 2.63 and 2.65 Å (83° apart) and 2 Cs at 3.93 and 4.19 Å. The shortest Sn–Sn distance is 3.49 Å and Hg–Sn 3.89 Å.", "Formation energy: −0.577 eV per atom, from bcc Cs (space group Im-3m), bcc Hg (space group Im-3m; rVV10 puts this form 18 meV per atom lower than α-Hg), grey Sn (space group Fd-3m) and trigonal Se (space group P3_121).", "Magnetism: no moments survive from a start with parallel spins.", "Band gap (rVV10): 0.67 eV, direct, at Γ. The valence bands are as high at a point near k = (0, 0.35, 0), to within 0.01 eV. Here k is in the reciprocal axes of the conventional cell."]}, "run_times": {"this_calculation": ["The learned potential PET-MAD, first guess at the structure, which DFT may not use (56 atoms): 12 s on 4 vCPUs (AMD EPYC).", "VASP, rVV10 single point, 3 runs (56 atoms): from 15 min (4 k-points, spin-polarised, light settings) to 50 min (16 k-points) on 32 vCPUs (AMD EPYC), summing to 1.7 h.", "The learned potential PET-OMat, finite-difference Hessian to precondition DFT's relaxation (56 atoms): 19 s on 4 vCPUs (AMD EPYC).", "VASP, rVV10 relaxation (56 atoms, 6 k-points, 8 steps): 3.4 h on 32 vCPUs (Intel Xeon).", "VASP, rVV10 single point with band energies (56 atoms, 12 k-points, bands at 50 k-points): 4.1 h on 32 vCPUs (AMD EPYC).", "Together these used 293 vCPU-hours."]}}